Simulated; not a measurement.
{"formula": "Na2PbNiO4", "space_group": "P2/m", "property": "magnetic ground state among collinear orders", "method": {"name": "r²SCAN+U (U = 2.4 eV on Ni)", "program": "dft", "known_error": "On oxides and halides with a U in our tests, it told rightly whether a magnet has a net moment or is an antiferromagnet in 158 of 184, missed measured ordered moments by 0.3 μB on average, and gave an order to 10 of 11 that really have none. Its competing phases and elements may have used any of our builds. Put on one zero, their energies agreed within 0.13 meV per atom in nine of ten, but about one magnetic run in fifty ended in another state."}, "notes": ["The moments are spins alone, and a site's is that within a sphere whose radius is about 0.4 of its atom's shortest bond.", "A label such as O1 counts that element's sites, in the structure's order.", "The values with spin–orbit coupling rest on a further run, with no atom moved and the spins started along c. All the others leave it out.", "In our tests on oxides of divalent Mn or Ni, the gap in r²SCAN with a U was mostly too narrow, by up to 1.8 eV."], "caution": "Some of these results are doubtful; see the notes after them.", "values": {"magnetic_order": "antiferromagnetic", "kind_of_order_is_decided_in_this_method": true, "net_moment_μB_per_formula_unit": 0.0, "site_moments_μB": {"Ni": [1.71, -1.71], "O1": [0.04, -0.04], "O2": [0.09, -0.09]}, "with_spin_orbit": {"sizes_of_spin_moments_μB": {"Ni": 1.7}}, "without_it_on_the_same_k_points": {"sizes_of_spin_moments_μB": {"Ni": 1.71}}, "list_of_orders": [{"order": "the ground state's order (spins opposed in none of the Ni–Ni pairs at 3.24 Å, all at 5.45 Å and all at 5.68 Å)", "energy_meV_per_magnetic_atom": -2.9}, {"order": "spins opposed in none of the Ni–Ni pairs at 3.24 Å, all at 5.45 Å and none at 5.68 Å", "energy_meV_per_magnetic_atom": -2.8}, {"order": "spins opposed in half of the Ni–Ni pairs at 3.24 Å, all at 5.45 Å and all at 5.68 Å", "energy_meV_per_magnetic_atom": -0.4}, {"order": "spins opposed in none of the Ni–Ni pairs at 3.24 Å, none at 5.45 Å and all at 5.68 Å", "energy_meV_per_magnetic_atom": -0.4}, {"order": "parallel spins", "energy_meV_per_magnetic_atom": 0}, {"order": "spins opposed in all of the Ni–Ni pairs at 3.24 Å, none at 5.45 Å and none at 5.68 Å", "energy_meV_per_magnetic_atom": 1.1}]}, "structure": {"cell": {"a": 5.445, "b": 3.235, "c": 5.682, "beta": 108.14}, "sites": [["Na", "1a", 0, 0, 0], ["Na", "1e", 0.5, 0.5, 0], ["Pb", "1f", 0, 0.5, 0.5], ["Ni", "1g", 0.5, 0, 0.5], ["O", "2m", 0.2487, 0, 0.7202], ["O", "2n", 0.2668, 0.5, 0.294]], "relaxed_in": "r²SCAN+U (U = 2.4 eV on Ni)", "starting_structure": "a calculated one from the Alexandria database"}, "ground_state": {"method": "r²SCAN+U", "program": "dft", "energy_above_hull_meV_per_atom": 21}, "notes_on_the_results": {"notes": ["By their coarse meshes of k-points, the list's energies can be several meV off.", "Spins are parallel out to 3.24 Å, and opposed in all of the Ni–Ni pairs at 5.45 Å and in all at 5.68 Å. The spins form alternating (1 0 −1) layers, 4.5 Å apart.", "This is the lowest state found from ten collinear starts. The list's distances and energies, per Ni, are from rougher runs with fewer k-points, on the structure relaxed from parallel spins. With the full k-points, and relaxed only where that promised a gain, this state lies 2.9 meV per Ni below parallel spins. Relaxing this order promised next to no gain, so its structure is the one to which the parallel start relaxed. The list leaves out further states, from +1.2 up."]}}